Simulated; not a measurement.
{"formula": "Y6ScIn2", "space_group": "C2/m", "property": "magnetic ground state among collinear orders", "method": {"name": "r²SCAN", "program": "dft", "known_error": "On metals with no moment on V to Ni or in an f shell in our tests, it told rightly whether a magnet has a net moment or is an antiferromagnet in 4 of 7, gave moments to 7 of 18 that have no magnetic order, and made weak magnets' moments several times too large. Its competing phases and elements may have used any of our builds. Put on one zero, their energies agreed within 0.13 meV per atom in nine of ten, but about one magnetic run in fifty ended in another state."}, "notes": ["The moments are spins alone, and a site's is that within a sphere whose radius is about 0.4 of its atom's shortest bond.", "A label such as Y1 counts that element's sites, in the structure's order."], "caution": "Some of these results are doubtful; see the notes after them.", "structure": {"cell": {"a": 12.823, "b": 3.654, "c": 11.767, "beta": 106.21}, "sites": [["Y", "4i", 0.0259, 0, 0.3455], ["Y", "4i", 0.305, 0, 0.4009], ["Y", "4i", 0.3269, 0, 0.1197], ["Sc", "2a", 0, 0, 0], ["In", "4i", 0.3606, 0, 0.8175]], "relaxed_in": "r²SCAN", "starting_structure": "a calculated one from the Alexandria database"}, "values": {"magnetic_order": "antiferromagnetic", "kind_of_order_is_decided_in_this_method": true, "net_moment_μB_per_formula_unit": 0.0, "site_moments_μB": {"Y1": [0.16, -0.16], "Y2": [0.24, -0.24], "Y3": [0.06, -0.06], "Sc": [0.06, -0.06]}, "list_of_orders": [{"order": "the ground state's order (spins opposed in all of the Y1–Y2 pairs at 3.47 Å)", "energy_meV_per_magnetic_atom": -10.2}, {"order": "spins opposed in none of the Y2–Y3 pairs at 3.42 Å and all of the Y3–Y3 pairs at 3.44 Å", "energy_meV_per_magnetic_atom": -0.9}, {"order": "spins opposed in all of the Y2–Y3 pairs at 3.42 Å, none of the Y3–Y3 pairs at 3.44 Å and all of the Y1–Y2 pairs at 3.47 Å", "energy_meV_per_magnetic_atom": -0.4}, {"order": "parallel spins (0.2 μB on only 1/3 of the Y)", "energy_meV_per_magnetic_atom": 0}]}, "ground_state": {"method": "r²SCAN", "program": "dft", "energy_above_hull_meV_per_atom": 62}, "notes_on_the_results": {"notes": ["By their coarse meshes of k-points, the list's energies can be several meV off.", "Spins are opposed in all of the Y1–Y2 pairs at 3.45 Å and in all of the Y2–Y2 pairs at 3.55 Å. The spins form alternating (1 0 −2) layers, 1.0 Å apart. DFT often gives a metal weak moments that the real one lacks, so this one's may not be real.", "This is the lowest state found from 12 collinear starts. The list's distances and energies, per magnetic atom, are from rougher runs with fewer k-points, on the structure relaxed from parallel spins. With the two compared states relaxed and with the full k-points, this state lies 13.7 meV per magnetic atom below parallel spins. The list leaves out further states, from +0.4 up. The atoms that count as magnetic here are 2/3 of the Y."]}}